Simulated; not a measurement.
{"formula": "RbMnCl3", "space_group": "P6_3/mmc", "property": "band gap and magnetic moments under pressure", "method": {"name": "r²SCAN+U+rVV10 (U = 1.7 eV on Mn), from cells of slightly less and more volume with the shape and atoms relaxed, at 0 K", "program": "dft", "known_error": "In our tests of r²SCAN on nine mostly stiff crystals without moments, the gap's dE/d ln V was on average 1.0 eV from the measured one and its dE/dP 7 meV per GPa, though a soft crystal's error per GPa can be many times that, and those tests say nothing of a magnet's slopes."}, "notes": ["The remaining notes are on the crystal's structure and ground state.", "In our tests on five chlorides and bromides, the gap in r²SCAN with a U was up to 1.5 eV too narrow.", "r²SCAN+U+rVV10 can choose the wrong magnetic order, or give one to a crystal that really has none."], "caution": "Some of these results are doubtful; see the notes after them.", "values": {"gap_slope_with_pressure_meV_per_GPa": null, "gap_slope_with_log_volume_eV": null, "least_direct_gap_slope_with_log_volume_eV": null, "log_moment_slope_with_log_volume": 0.1, "hydrostatic_bulk_modulus_GPa": 30.3}, "structure": {"cell": {"a": 7.115, "c": 17.742}, "sites": [["Rb", "2b", 0, 0, 0.25], ["Rb", "4f", "1/3", "2/3", 0.086], ["Mn", "2a", 0, 0, 0], ["Mn", "4f", "1/3", "2/3", 0.6614], ["Cl", "6h", 0.5042, 0.0084, 0.25], ["Cl", "12k", 0.1659, 0.3318, 0.5821]], "relaxed_in": "r²SCAN+U+rVV10 (U = 1.7 eV on Mn)", "starting_structure": "a calculated one from the Materials Project"}, "ground_state": {"method": "r²SCAN+U+rVV10", "program": "dft", "energy_above_hull_meV_per_atom": 0, "band_gap_eV": 4.67, "magnetic_order": "antiferromagnetic"}, "notes_on_the_results": {"notes": ["With 2% less and more volume (steps of 0.02 in ln V), and the shape and atoms relaxed, in the same magnetic order, the pressure changes by +0.64 and −0.58 GPa, which is a bulk modulus of 30.3 GPa. Each 1% of volume changes a by 0.36% and c by 0.29%.", "The r²SCAN+U+rVV10 gap changes by −47 meV when squeezed and by +14 meV when stretched. Those make no single slope. The squeezed side alone gives a dE/d ln V of 2.34 eV and the stretched side 0.68, and neither counts as a result.", "The least direct gap changes by −44 meV when squeezed and by +16 meV when stretched. Those make no single slope. The squeezed side alone gives a dE/d ln V of 2.21 eV and the stretched side 0.81, and neither counts as a result.", "The integral of the spin density's size, which is 0.96 μB per atom, changes by −0.20% when squeezed and by +0.19% when stretched, so d ln m/d ln V is 0.10.", "Its elastic constants didn't settle whether the structure is mechanically stable, and these results are for it with its symmetry kept."]}, "run_times": {"this_property": ["r²SCAN+U+rVV10 relaxation in a fixed cell, 5 runs (30 atoms, 81 k-points, spin-polarised): from 25 s (1 step) to 3.7 min (5 steps) on 16 vCPUs, summing to 9.2 min.", "r²SCAN+U+rVV10 single point with band energies, 3 runs (30 atoms, 81 k-points, bands at 13 k-points, spin-polarised): 44 to 72 s each on 16 vCPUs (Intel Xeon), summing to 2.9 min.", "Together these used 3.2 vCPU-hours."]}}